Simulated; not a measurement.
{"formula": "Cu3VTe3S", "space_group": "R3m", "property": "point defect", "of": {"defect": "Te vacancy"}, "method": {"name": "r²SCAN supercell at one k-point, searched from several starting structures in PBEsol, corrected for its size, and set against HSE06's band edges", "program": "VASP 6.6.1, with our DFT code for the band edges and the permittivity, and pydefect 0.10.1 for the correction", "known_error": "Seven anion vacancies' levels were 0.6 eV from measured ones on average; formation energies were 0.5 eV off for Schottky and Frenkel pairs, nearly all in halides, and a like calculation of neutral oxygen vacancies was 0.8 eV off."}, "notes": ["Charges from +2 to 0 were calculated, in a supercell of 48 atoms whose images lie 9.9 Å apart. There, at one mean-value k-point, away from Γ, VASP relaxed six defect structures with PBEsol, and then, with r²SCAN, the best at each charge that the defect held. A relaxation stops, often at its first step in the second functional, once it is predicted to gain under 4 meV more in the first or 8 meV in the second, and that gain is counted. One that runs out of steps may have up to 50 meV left. The size correction (after Kumagai and Oba) uses a static permittivity of 9.6 to 10.3 by axis.", "The band edges are HSE06's, by our DFT code, 1.0 eV apart. Aligned by the mean electrostatic potential, HSE06's valence-band top lies 0.32 eV below r²SCAN's, and its conduction-band bottom 0.13 eV above r²SCAN's, whose gap is 0.60 eV with the supercell's settings. These values leave out spin–orbit coupling, which narrows the ground state's gap by 0.04 eV. Unless it is said below, a deep level stays put while those edges move, so its depth changes by that edge's shift.", "The remaining notes are on the crystal's structure and ground state.", "r²SCAN puts Cu's and Ag's filled d levels too high, so such a compound's gap is typically 0.6 to 1.1 eV too narrow, and can close."], "caution": "Some of these results are doubtful; see the notes after them.", "structure": {"cell": {"a": 8.055, "c": 10.308}, "sites": [["Cu", "9b", 0.1599, 0.8401, 0], ["V", "3a", 0, 0, 0.1677], ["Te", "9b", 0.1727, 0.8273, 0.2496], ["S", "3a", 0, 0, 0.9538]], "relaxed_in": "r²SCAN", "starting_structure": "a calculated one, made by putting other elements into a structure from the Materials Project or the Crystallography Open Database and relaxing it with the learned potential PET-OMat"}, "values": {"stable_charges": null, "transition_levels": null, "formation_energy_with_fermi_level_at_valence_band_top_eV": null, "formation_energy_with_fermi_level_in_mid_gap_eV": null}, "ground_state": {"method": "r²SCAN", "program": "our DFT code", "energy_above_hull_meV_per_atom": 3, "magnetic_order": "none"}, "notes_on_the_results": {"notes": ["The defect's levels aren't settled, since at a charge of +2 a run didn't finish or didn't settle.", "The study goes on without counting those runs of the defect, so none of the numbers below is settled. That leaves no calculated state at a charge of +2, though one there may be stable. It may lie far lower, so any formation energy below may be far too high, and any charge beyond those that were calculated is a guess. As the Fermi level rises through the gap, the defect's charge goes from +1 to 0. (+1/0) lies 0.58 eV above the valence-band top and 0.47 eV below the conduction-band bottom.", "At a charge of +1, with one unpaired electron and 70% of the atoms' spin on one V, its nearest V (at first 2.55 Å away) moves about 0.1 Å outwards, and its 3 nearest Cu (at first 2.57 Å away) move about 0.45 Å outwards. At a charge of 0, its nearest V (at first 2.55 Å away) moves about 0.2 Å outwards, and its 3 nearest Cu (at first 2.57 Å away) move about 0.2 Å outwards.", "Formation energy, not settled: 2.92 eV with the Fermi level in mid-gap (2.40 eV at the valence-band top and 2.98 eV at the conduction-band bottom), under the conditions of growth that favour the defect most, with a chemical potential, counted from the element at 0 K, of −0.13 eV for Te, in equilibrium with solid Cu₃VTe₄ from the Materials Project, solid Cu₃VTeS₃ from our own calculations, solid Cu₇Te₄ from OQMD and solid V₃S₄ from the Materials Project. Under the conditions that favour it least, it costs 0.01 eV more. These energies put the crystal 3 meV per atom above its competing phases of other formulas, which is within the functional's error, so it is taken as level with them, which narrows the chemical potentials' range or fixes them.", "At a charge of 0 the defect can capture a hole from the valence-band top, which frees 0.58 eV. Its luminescence isn't settled, since its levels aren't, so these numbers are only for information. The atoms then move, by 3.7 amu^½ Å in mass-weighted distance, and give 0.12 eV to phonons, so the emission peaks at 0.46 eV. By the forces that set off that motion, the phonons' mean energy is 14 meV, and so the Huang–Rhys factor is 8.7. That makes the band 0.10 eV wide at half its height in the cold, and 0.19 eV at 300 K. The two states' parabolas cross 0.45 eV up, which is the classical barrier to capture without light. Any error in HSE06's gap passes into these energies.", "No run was made at a negative charge, since the search stops where PBEsol shows no level of the defect's own for more electrons, so such a state isn't ruled out."]}, "run_times": {"this_property": ["Our DFT code, HSE06 single point with band energies (8 atoms, 108 k-points, bands at 5 k-points): 1.9 min on 16 vCPUs (Intel Xeon).", "Our DFT code, HSE06 single point (8 atoms, 108 k-points): 52 s on 16 vCPUs (Intel Xeon).", "Our DFT code, r²SCAN single point with band energies (8 atoms, 108 k-points, bands at 4 k-points): 13 s on 4 vCPUs (Intel Xeon).", "Our DFT code, r²SCAN DFPT Γ-point phonons, permittivity and Born charges with their ground state (8 atoms, 112 k-points, 250-point k-mesh for the density and further k-points of its own for the field's response): 66 s on 16 vCPUs (AMD EPYC).", "pydefect, finite-size charge corrections, 7 runs: 1 to 3 s each on 4 vCPUs, summing to 15 s.", "Its runs, timed or not, include those on the perfect crystal, and any on an element, but not those behind its hull of competing phases."]}}